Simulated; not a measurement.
{"formula": "TaV4Sb4", "space_group": "I4/m", "property": "magnetic ground state among collinear orders", "method": {"name": "r²SCAN", "program": "dft", "known_error": "On metals of V to Ni other than oxides and halides in our tests, it told rightly whether a magnet has a net moment or is an antiferromagnet in 82 of 96, made strong magnets' net moments 14% too large on average, and gave moments to 13 of 22 that have no magnetic order. Its competing phases and elements may have used any of our builds. Put on one zero, their energies agreed within 0.13 meV per atom in nine of ten, but about one magnetic run in fifty ended in another state."}, "notes": ["The moments are spins alone, and a site's is that within a sphere whose radius is about 0.4 of its atom's shortest bond.", "The values with spin–orbit coupling rest on a further run, with no atom moved and the spins started along c. All the others leave it out.", "Plain r²SCAN's moments in the antiferromagnetic metals that we tested were about right where the measured ones are large, but 1 to 2 μB too high where those are about 2 μB or less. Plain r²SCAN also gives moments, small or large, to many metals that have no magnetic order."], "caution": "Some of these results are doubtful; see the notes after them.", "structure": {"cell": {"a": 10.153, "c": 3.483}, "sites": [["Ta", "2a", 0, 0, 0], ["V", "8h", 0.3134, 0.3863, 0], ["Sb", "8h", 0.066, 0.2854, 0]], "relaxed_in": "r²SCAN", "starting_structure": "a calculated one, made by putting other elements into a structure from the Materials Project or the Crystallography Open Database and relaxing it with the learned potential PET-OMat"}, "values": {"magnetic_order": "antiferromagnetic", "kind_of_order_is_decided_in_this_method": true, "net_moment_μB_per_formula_unit": 0.0, "site_moments_μB": {"V": [1.49, -1.49, 1.42, -1.42], "Sb": [0.04, -0.04]}, "with_spin_orbit": {"sizes_of_spin_moments_μB": {"V": 1.46}}, "without_it_on_the_same_k_points": {"sizes_of_spin_moments_μB": {"V": 1.45}}, "list_of_orders": [{"order": "the ground state's order (spins opposed in half of the V–V pairs at 3.14 Å, none at 3.48 Å and all at 3.51 Å)", "energy_meV_per_magnetic_atom": -57}, {"order": "spins opposed in none of the V–V pairs at 3.14 Å, none at 3.48 Å and all at 3.51 Å", "energy_meV_per_magnetic_atom": -36}, {"order": "spins opposed in none of the V–V pairs at 3.14 Å, all at 3.48 Å and half at 3.51 Å", "energy_meV_per_magnetic_atom": -28}, {"order": "parallel spins", "energy_meV_per_magnetic_atom": 0}, {"order": "spins opposed in all of the V–V pairs at 3.14 Å, all at 3.48 Å and half at 3.51 Å", "energy_meV_per_magnetic_atom": 7.3}]}, "ground_state": {"method": "r²SCAN", "program": "dft", "energy_above_hull_meV_per_atom": 37}, "notes_on_the_results": {"notes": ["By their coarse meshes of k-points, the list's energies can be several meV off.", "Spins are opposed in half of the V–V pairs at 3.14 Å and in none at 3.48 Å. The spins form alternating (110) layers, 1.1 to 2.9 Å apart.", "This is the lowest state found from 16 collinear starts. The list's distances and energies, per V, are from rougher runs with fewer k-points, on one structure close to the final one. With the two compared states relaxed and with the full k-points, this state lies 46 meV per V below parallel spins. The list leaves out further states, from +15.7 up.", "In its magnetic order, a distortion strains the crystal by up to 1.3% and shifts atoms by up to 0.07 Å, which is averaged out in the structure that is given."]}}